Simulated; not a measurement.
{"formula": "LaY2MgN", "space_group": "P4/mmm", "property": "optical response and colour of a metal", "method": {"name": "r²SCAN", "program": "dft", "known_error": "In our tests on 21 metals, its reflectance near 633 nm missed the measured one by 4 percentage points in the median, but by 19 to 28 in copper, TiN and AuAl₂, and in an earlier test by 38 in VN."}, "notes": ["The spectrum is that of independent particles, without local fields or spin–orbit coupling. The free electrons' damping isn't calculated, but taken as 0.1 eV. The transitions between bands are smeared by 0.1 eV, and their lifetimes, which would smooth peaks and dips, are left out.", "A reflectance is a flat surface's at normal incidence, and the colour is that of its mirror reflection in daylight. They and ε are means over polarisations. The film is free-standing and has that mean ε, and the sunlight is AM1.5G. The sphere is far smaller than the wavelength, and a value for a range is a mean over photon energy.", "r²SCAN misplaces the f levels of La, so the transitions from or to them are unreliable.", "The lowest plasmon is taken as the first energy at which ε₁ rises through zero with an ε₂ under 2, or under 5 if that zero is sharp. The strongest peak of energy loss can lie far higher."], "values": {"unscreened_plasma_energy_of_free_electrons_eV": 2.98, "least_unscreened_plasma_energy_over_polarisations_eV": 2.81, "polarisation_of_plasmon_and_onset": "along c", "lowest_plasmon_eV": 5.86, "interband_onset_eV": null, "reflectance_percent": {"450 nm": 45, "550 nm": 58, "633 nm": 48, "650 nm": 48}, "permittivity_at_633_nm": {"ε1": 4.3, "ε2": 18}, "interband_ε2": {"0.5 eV": 28, "0.75 eV": 29, "1 eV": 18, "1.25 eV": 12, "1.5 eV": 13, "2 eV": 18, "3 eV": 8.7, "5 eV": 4.2}, "colour_CIELAB": {"L*": 79, "a*": -8, "b*": 9, "C*": 12}, "sunlight_absorbed_by_an_opaque_piece_percent": 50, "daylight_through_a_10_nm_film_percent": 27, "width_of_hyperbolic_range_eV": 0.0, "absorption_of_a_small_sphere_in_water_um2_per_um3": {"400 to 700 nm": 22, "700 to 1350 nm": 7.5}, "mean_interband_ε2_from_800_to_2500_nm": 20}, "structure": {"cell": {"a": 4.888, "c": 5.186}, "sites": [["La", "1a", 0, 0, 0], ["Y", "2e", 0, 0.5, 0.5], ["Mg", "1c", 0.5, 0.5, 0], ["N", "1b", 0, 0, 0.5]], "relaxed_in": "r²SCAN", "starting_structure": "a calculated one from the Alexandria database"}, "ground_state": {"method": "r²SCAN", "program": "dft", "energy_above_hull_meV_per_atom": 73, "magnetic_order": "none"}, "notes_on_the_results": {"notes": ["The free electrons' plasma energy is 2.98 eV (2.8 across c and 3.3 along c). The plasmon is given for light polarised along c, where the crystal conducts best. That polarisation's ε₁ first rises through zero at 0.63 eV, but with an ε₂ of 25 that is too damped to count as a plasmon. The lowest zero that is sharp, or has little loss, is the plasmon at 5.86 eV. By axis, the lowest plasmons are: none under 8 eV (a zero at 1.24 eV is too damped) across c and 5.86 eV (a zero at 0.63 eV is too damped) along c.", "Up to 8 eV, the mean ε₂ of the transitions between bands has local peaks of 21 at 2.1 eV and 5.6 at 5.7 eV. For light polarised along c, the ε₂ of the transitions between bands is already over 1 at 0.3 eV, the lowest energy that is looked at, so no onset is given. A clear window, in which it stays under 1 just above the plasmon, is looked for only where the plasmon lies under 5 eV.", "At 633 nm, depending on the polarisation, it reflects 49% across c and 46% along c, a contrast of 3 points.", "The absorption of a small sphere of it in water has no strong, clear peak between 0.5 and 5 eV, but rises to 76 μm² per μm³ by 5 eV. The sphere's plasmon needs ε₁ near −3.5 and a small ε₂.", "From 0.64 eV to 1.23 eV, ε₁ is negative for one polarisation and positive for another, and that is the widest of several such stretches. But to count as hyperbolic it has to be larger in size than ε₂ in both, and no such range is 0.05 eV wide. Within that stretch it comes nearest at 1.17 eV, where ε is −2.7 + 11i across c and 3.9 + 17i along c."]}, "run_times": {"this_property": ["r²SCAN single point with independent-particle optics (5 atoms, 490 k-points, 245-point k-mesh for the optics, 83 bands, k·p interpolation between the k-points): 68 s on 4 vCPUs (Intel Xeon)."]}}